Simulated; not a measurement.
{"material": "amorphous Sr₀.₆Hf₀.₄O₁.₄ on 4H-SiC", "family": "amorphous insulators on GaN and silicon carbide", "design": {"channel": "4H-SiC", "host": "Sr", "guest": "Hf", "share": 0.4, "nitrogen": 0}, "what": "one periodic stack of amorphous Sr₀.₆Hf₀.₄O₁.₄ and 4H-SiC(0001), with two interfaces", "formula": "Hf16Sr24C120H24O68Si120", "method": "Quenched from the melt with the learned potential PET-MAD, and partly relaxed in r²SCAN with the channel's inner planes held. The barriers use this stack's line-up, HSE06 edges for the channel, and dielectric-dependent PBE0 edges for the vibrating glass. The channel is two mirrored halves, whose backs are capped with hydrogen and face each other across a gap.", "check_against_measurements": {"summary": "Barriers for holes were compared with 18 photoemission values from three groups, mostly of simple oxides on GaN. A change of insulator within one group's values was 0.63 eV off, against 1.03 eV for predicting no change, but among the metal oxides alone it was hardly better than predicting no change. Barriers for electrons failed the same check (1.6 eV off, no better than no change), and oxynitrides, the interface's own dipole and the other properties are unchecked.", "properties": {"barrier for holes": {"bar": "missed, with an error in a change of 0.63 eV, where 0.5 was allowed and predicting no change gives 1.03", "least_change_taken_as_resolved": "0.65 eV"}}, "failed": {"barrier for electrons": "an error in a change of 1.63 eV, against a bar of 0.50 and 1.60 for predicting no change"}}, "known_limit": "Against 12 measured cases on GaN and SiC, ten of this method's conduction edges were within about 0.8 eV, as often high as low. MgO's was about 3 eV too low, and that of an oxide of Al and Ti 1.5 eV too high. So a change in the barrier for electrons between insulators was no better than predicting none.", "caveats": ["By our own rule, a cell is partly crystallised if its cations' strongest Bragg peak is over half a perfect crystal's. Glassy ones have 0.15 to 0.4 of it, and some lie between.", "The hybrid's gaps of these glasses can miss those of real films by about 2 eV either way. Silica's is 9.9 eV against a measured 8.9 (Afanas'ev and Stesmans, 2000), and MgO's barriers on GaN are 2.3 eV for holes and 0.1 for electrons, against a measured 1.2 and 2.8 (Supardan and colleagues, 2019)."], "quench_ps": 13.8, "partly_crystallised": false, "strongest_bragg_peak_of_the_cations": 0.321, "barriers_ev": {"electrons": 0.423, "holes": 2.011}, "r2scan_gap_at_one_k_point_ev": 1.942, "largest_force_left_ev_angstrom": 0.284, "structure_from_learned_potential": {"lattice_angstrom": [[9.228, 5.328, 0.0], [-9.228, 5.328, 0.0], [0.0, 0.0, 48.22]], "sites_fractional": [["Si", 0.9982, 0.499, 0.5594], ["Si", 0.1608, 0.834, 0.5702], ["Si", 0.9985, 0.0059, 0.5687], ["Si", 0.1692, 0.3342, 0.5677], ["Si", 0.3304, 0.6646, 0.5705], ["Si", 0.3313, 0.1623, 0.5671], ["Si", 0.4974, 0.498, 0.5679], ["Si", 0.6674, 0.833, 0.5689], ["Si", 0.4979, 0.9968, 0.572], ["Si", 0.6612, 0.3293, 0.5697], ["Si", 0.8294, 0.6656, 0.5686], ["Si", 0.8299, 0.1667, 0.5684], ["C", 0.1651, 0.6682, 0.5556], ["C", 0.3313, 0.9956, 0.5562], ["C", 0.167, 0.1676, 0.5546], ["C", 0.3326, 0.5009, 0.5553], ["C", 0.4973, 0.8315, 0.5567], ["C", 0.4982, 0.3314, 0.5551], ["C", 0.6642, 0.6638, 0.5551], ["C", 0.8319, 0.0022, 0.5549], ["C", 0.6626, 0.1648, 0.5564], ["C", 0.8292, 0.4974, 0.5554], ["C", 0.9958, 0.8345, 0.5562], ["C", 0.0006, 0.3321, 0.5548], ["Si", 0.1678, 0.6683, 0.5157], ["Si", 0.3332, 0.999, 0.5168], ["Si", 0.1669, 0.1667, 0.5158], ["Si", 0.334, 0.5007, 0.5162], ["Si", 0.4996, 0.8333, 0.5172], ["Si", 0.4996, 0.3327, 0.5161], ["Si", 0.6661, 0.6665, 0.5162], ["Si", 0.8326, 0.0, 0.5162], ["Si", 0.6647, 0.1652, 0.5169], ["Si", 0.8316, 0.4995, 0.5154], ["Si", 0.9993, 0.8342, 0.5167], ["Si", 0.0002, 0.3321, 0.5151], ["C", 0.1667, 0.5, 0.5032], ["C", 0.3333, 0.8333, 0.5032], ["C", 0.1667, 1.0, 0.5032], ["C", 0.3333, 0.3333, 0.5032], ["C", 0.5, 0.6667, 0.5032], ["C", 0.5, 0.1667, 0.5032], ["C", 0.6667, 0.5, 0.5032], ["C", 0.8333, 0.8333, 0.5032], ["C", 0.6667, 1.0, 0.5032], ["C", 0.8333, 0.3333, 0.5032], ["C", 0.0, 0.6667, 0.5032], ["C", 0.0, 0.1667, 0.5032], ["Si", 0.1667, 0.5, 0.4639], ["Si", 0.3333, 0.8333, 0.4639], ["Si", 0.1667, 1.0, 0.4639], ["Si", 0.3333, 0.3333, 0.4639], ["Si", 0.5, 0.6667, 0.4639], ["Si", 0.5, 0.1667, 0.4639], ["Si", 0.6667, 0.5, 0.4639], ["Si", 0.8333, 0.8333, 0.4639], ["Si", 0.6667, 1.0, 0.4639], ["Si", 0.8333, 0.3333, 0.4639], ["Si", 0.0, 0.6667, 0.4639], ["Si", 0.0, 0.1667, 0.4639], ["C", 0.1667, 0.6667, 0.4508], ["C", 0.3333, 0.0, 0.4508], ["C", 0.1667, 0.1667, 0.4508], ["C", 0.3333, 0.5, 0.4508], ["C", 0.5, 0.8333, 0.4508], ["C", 0.5, 0.3333, 0.4508], ["C", 0.6667, 0.6667, 0.4508], ["C", 0.8333, 0.0, 0.4508], ["C", 0.6667, 0.1667, 0.4508], ["C", 0.8333, 0.5, 0.4508], ["C", 0.0, 0.8333, 0.4508], ["C", 0.0, 0.3333, 0.4508], ["Si", 0.1667, 0.6667, 0.4117], ["Si", 0.3333, 0.0, 0.4117], ["Si", 0.1667, 0.1667, 0.4117], ["Si", 0.3333, 0.5, 0.4117], ["Si", 0.5, 0.8333, 0.4117], ["Si", 0.5, 0.3333, 0.4117], ["Si", 0.6667, 0.6667, 0.4117], ["Si", 0.8333, 0.0, 0.4117], ["Si", 0.6667, 0.1667, 0.4117], ["Si", 0.8333, 0.5, 0.4117], ["Si", 0.0, 0.8333, 0.4117], ["Si", 0.0, 0.3333, 0.4117], ["C", 1.0, 0.5, 0.3987], ["C", 0.1667, 0.8333, 0.3987], ["C", 0.0, 0.0, 0.3987], ["C", 0.1667, 0.3333, 0.3987], ["C", 0.3333, 0.6667, 0.3987], ["C", 0.3333, 0.1667, 0.3987], ["C", 0.5, 0.5, 0.3987], ["C", 0.6667, 0.8333, 0.3987], ["C", 0.5, 1.0, 0.3987], ["C", 0.6667, 0.3333, 0.3987], ["C", 0.8333, 0.6667, 0.3987], ["C", 0.8333, 0.1667, 0.3987], ["Si", 1.0, 0.5, 0.3595], ["Si", 0.1667, 0.8333, 0.3595], ["Si", 0.0, 0.0, 0.3595], ["Si", 0.1667, 0.3333, 0.3595], ["Si", 0.3333, 0.6667, 0.3595], ["Si", 0.3333, 0.1667, 0.3595], ["Si", 0.5, 0.5, 0.3595], ["Si", 0.6667, 0.8333, 0.3595], ["Si", 0.5, 1.0, 0.3595], ["Si", 0.6667, 0.3333, 0.3595], ["Si", 0.8333, 0.6667, 0.3595], ["Si", 0.8333, 0.1667, 0.3595], ["C", 0.1667, 0.6667, 0.3464], ["C", 0.3333, 0.0, 0.3464], ["C", 0.1667, 0.1667, 0.3464], ["C", 0.3333, 0.5, 0.3464], ["C", 0.5, 0.8333, 0.3464], ["C", 0.5, 0.3333, 0.3464], ["C", 0.6667, 0.6667, 0.3464], ["C", 0.8333, 0.0, 0.3464], ["C", 0.6667, 0.1667, 0.3464], ["C", 0.8333, 0.5, 0.3464], ["C", 0.0, 0.8333, 0.3464], ["C", 0.0, 0.3333, 0.3464], ["H", 0.1667, 0.6667, 0.3242], ["H", 0.3333, 0.0, 0.3242], ["H", 0.1667, 0.1667, 0.3242], ["H", 0.3333, 0.5, 0.3242], ["H", 0.5, 0.8333, 0.3242], ["H", 0.5, 0.3333, 0.3242], ["H", 0.6667, 0.6667, 0.3242], ["H", 0.8333, 0.0, 0.3242], ["H", 0.6667, 0.1667, 0.3242], ["H", 0.8333, 0.5, 0.3242], ["H", 0.0, 0.8333, 0.3242], ["H", 0.0, 0.3333, 0.3242], ["Si", 0.004, 0.5078, 0.9986], ["Si", 0.1717, 0.8411, 0.001], ["Si", 0.9998, 0.9999, 0.0084], ["Si", 0.1616, 0.3285, 0.9975], ["Si", 0.3344, 0.6735, 0.9988], ["Si", 0.3435, 0.171, 0.0012], ["Si", 0.5012, 0.5016, 0.9978], ["Si", 0.6631, 0.8322, 0.9981], ["Si", 0.5016, 0.0056, 0.0013], ["Si", 0.6701, 0.3366, 0.0003], ["Si", 0.8357, 0.6706, 0.9992], ["Si", 0.8326, 0.1674, 0.9985], ["C", 0.1689, 0.6718, 0.0129], ["C", 0.336, 0.0033, 0.0146], ["C", 0.1698, 0.1676, 0.0128], ["C", 0.3309, 0.5005, 0.0107], ["C", 0.5012, 0.8364, 0.0129], ["C", 0.5041, 0.339, 0.0136], ["C", 0.6668, 0.669, 0.0121], ["C", 0.8317, 0.9991, 0.0125], ["C", 0.669, 0.1692, 0.0136], ["C", 0.8368, 0.5042, 0.0126], ["C", 0.0022, 0.8347, 0.0143], ["C", 0.0003, 0.3362, 0.0117], ["Si", 0.1673, 0.6671, 0.052], ["Si", 0.3343, 0.0005, 0.0529], ["Si", 0.1681, 0.168, 0.0529], ["Si", 0.3327, 0.5004, 0.0509], ["Si", 0.4999, 0.8332, 0.052], ["Si", 0.5013, 0.3349, 0.0522], ["Si", 0.6659, 0.6664, 0.0514], ["Si", 0.8316, 0.9994, 0.0527], ["Si", 0.6673, 0.1676, 0.0522], ["Si", 0.8337, 0.5003, 0.0518], ["Si", 0.0001, 0.8325, 0.0534], ["Si", 0.0001, 0.3347, 0.0513], ["C", 0.1667, 0.5, 0.0652], ["C", 0.3333, 0.8333, 0.0652], ["C", 0.1667, 1.0, 0.0652], ["C", 0.3333, 0.3333, 0.0652], ["C", 0.5, 0.6667, 0.0652], ["C", 0.5, 0.1667, 0.0652], ["C", 0.6667, 0.5, 0.0652], ["C", 0.8333, 0.8333, 0.0652], ["C", 0.6667, 1.0, 0.0652], ["C", 0.8333, 0.3333, 0.0652], ["C", 0.0, 0.6667, 0.0652], ["C", 0.0, 0.1667, 0.0652], ["Si", 0.1667, 0.5, 0.1044], ["Si", 0.3333, 0.8333, 0.1044], ["Si", 0.1667, 1.0, 0.1044], ["Si", 0.3333, 0.3333, 0.1044], ["Si", 0.5, 0.6667, 0.1044], ["Si", 0.5, 0.1667, 0.1044], ["Si", 0.6667, 0.5, 0.1044], ["Si", 0.8333, 0.8333, 0.1044], ["Si", 0.6667, 1.0, 0.1044], ["Si", 0.8333, 0.3333, 0.1044], ["Si", 0.0, 0.6667, 0.1044], ["Si", 0.0, 0.1667, 0.1044], ["C", 0.1667, 0.6667, 0.1175], ["C", 0.3333, 0.0, 0.1175], ["C", 0.1667, 0.1667, 0.1175], ["C", 0.3333, 0.5, 0.1175], ["C", 0.5, 0.8333, 0.1175], ["C", 0.5, 0.3333, 0.1175], ["C", 0.6667, 0.6667, 0.1175], ["C", 0.8333, 0.0, 0.1175], ["C", 0.6667, 0.1667, 0.1175], ["C", 0.8333, 0.5, 0.1175], ["C", 0.0, 0.8333, 0.1175], ["C", 0.0, 0.3333, 0.1175], ["Si", 0.1667, 0.6667, 0.1567], ["Si", 0.3333, 0.0, 0.1567], ["Si", 0.1667, 0.1667, 0.1567], ["Si", 0.3333, 0.5, 0.1567], ["Si", 0.5, 0.8333, 0.1567], ["Si", 0.5, 0.3333, 0.1567], ["Si", 0.6667, 0.6667, 0.1567], ["Si", 0.8333, 0.0, 0.1567], ["Si", 0.6667, 0.1667, 0.1567], ["Si", 0.8333, 0.5, 0.1567], ["Si", 0.0, 0.8333, 0.1567], ["Si", 0.0, 0.3333, 0.1567], ["C", 1.0, 0.5, 0.1696], ["C", 0.1667, 0.8333, 0.1696], ["C", 0.0, 0.0, 0.1696], ["C", 0.1667, 0.3333, 0.1696], ["C", 0.3333, 0.6667, 0.1696], ["C", 0.3333, 0.1667, 0.1696], ["C", 0.5, 0.5, 0.1696], ["C", 0.6667, 0.8333, 0.1696], ["C", 0.5, 1.0, 0.1696], ["C", 0.6667, 0.3333, 0.1696], ["C", 0.8333, 0.6667, 0.1696], ["C", 0.8333, 0.1667, 0.1696], ["Si", 1.0, 0.5, 0.2089], ["Si", 0.1667, 0.8333, 0.2089], ["Si", 0.0, 0.0, 0.2089], ["Si", 0.1667, 0.3333, 0.2089], ["Si", 0.3333, 0.6667, 0.2089], ["Si", 0.3333, 0.1667, 0.2089], ["Si", 0.5, 0.5, 0.2089], ["Si", 0.6667, 0.8333, 0.2089], ["Si", 0.5, 1.0, 0.2089], ["Si", 0.6667, 0.3333, 0.2089], ["Si", 0.8333, 0.6667, 0.2089], ["Si", 0.8333, 0.1667, 0.2089], ["C", 0.1667, 0.6667, 0.2219], ["C", 0.3333, 0.0, 0.2219], ["C", 0.1667, 0.1667, 0.2219], ["C", 0.3333, 0.5, 0.2219], ["C", 0.5, 0.8333, 0.2219], ["C", 0.5, 0.3333, 0.2219], ["C", 0.6667, 0.6667, 0.2219], ["C", 0.8333, 0.0, 0.2219], ["C", 0.6667, 0.1667, 0.2219], ["C", 0.8333, 0.5, 0.2219], ["C", 0.0, 0.8333, 0.2219], ["C", 0.0, 0.3333, 0.2219], ["H", 0.1667, 0.6667, 0.2441], ["H", 0.3333, 0.0, 0.2441], ["H", 0.1667, 0.1667, 0.2441], ["H", 0.3333, 0.5, 0.2441], ["H", 0.5, 0.8333, 0.2441], ["H", 0.5, 0.3333, 0.2441], ["H", 0.6667, 0.6667, 0.2441], ["H", 0.8333, 0.0, 0.2441], ["H", 0.6667, 0.1667, 0.2441], ["H", 0.8333, 0.5, 0.2441], ["H", 0.0, 0.8333, 0.2441], ["H", 0.0, 0.3333, 0.2441], ["O", 0.182, 0.7057, 0.8492], ["O", 0.0133, 0.7778, 0.9157], ["Sr", 0.4843, 0.4749, 0.8471], ["Hf", 0.1143, 0.0721, 0.8224], ["Sr", 0.1924, 0.8896, 0.7565], ["Sr", 0.8947, 0.6141, 0.6962], ["O", 0.1631, 0.1848, 0.6512], ["O", 0.1715, 0.7029, 0.7936], ["Hf", 0.1226, 0.7089, 0.9365], ["Hf", 0.5612, 0.9576, 0.7663], ["Sr", 0.7165, 0.221, 0.6438], ["O", 0.7187, 0.5833, 0.8754], ["O", 0.3377, 0.6949, 0.9646], ["O", 0.9487, 0.8456, 0.6795], ["O", 0.4867, 0.4809, 0.6022], ["O", 0.8594, 0.5674, 0.7874], ["O", 0.4745, 0.7154, 0.9111], ["O", 0.8487, 0.1932, 0.6015], ["O", 0.7762, 0.9508, 0.8715], ["Sr", 0.2363, 0.5863, 0.7519], ["Sr", 0.9202, 0.8318, 0.8749], ["O", 0.4078, 0.8584, 0.7393], ["O", 0.8156, 0.0365, 0.6505], ["Hf", 0.2991, 0.7892, 0.6969], ["Hf", 0.6793, 0.0616, 0.8748], ["Hf", 0.9871, 0.1816, 0.6302], ["O", 0.4992, 0.9979, 0.6057], ["O", 0.5029, 0.5021, 0.9643], ["O", 0.6229, 0.1608, 0.763], ["O", 0.8247, 0.1495, 0.966], ["O", 0.3187, 0.8491, 0.9184], ["O", 0.8837, 0.4758, 0.8402], ["Sr", 0.5694, 0.2319, 0.7176], ["Sr", 0.6726, 0.3153, 0.8041], ["Hf", 0.5097, 0.8693, 0.9396], ["O", 0.1726, 0.3312, 0.6019], ["O", 0.6501, 0.4981, 0.7207], ["O", 0.4895, 0.8843, 0.8041], ["Sr", 0.0617, 0.5844, 0.6268], ["Hf", 0.3271, 0.7072, 0.8204], ["O", 0.1705, 0.8566, 0.9676], ["O", 0.6463, 0.8351, 0.9644], ["O", 0.6043, 0.0653, 0.9176], ["O", 0.1483, 0.8236, 0.6034], ["O", 0.1515, 0.5685, 0.9094], ["Sr", 0.3089, 0.975, 0.6389], ["Sr", 0.6987, 0.6007, 0.931], ["O", 0.3601, 0.1707, 0.9155], ["O", 0.5596, 0.2889, 0.8533], ["Sr", 0.0385, 0.3683, 0.6959], ["O", 0.7249, 0.1339, 0.8357], ["O", 0.1363, 0.0514, 0.8623], ["O", 0.6323, 0.6449, 0.6529], ["Sr", 0.7315, 0.004, 0.6963], ["Sr", 0.7245, 0.6449, 0.7608], ["O", 0.3324, 0.5568, 0.797], ["Hf", 0.5197, 0.189, 0.9387], ["O", 0.2305, 0.1216, 0.7867], ["O", 0.0186, 0.5294, 0.9646], ["O", 0.5272, 0.4406, 0.7928], ["Sr", 0.3098, 0.4857, 0.9362], ["Sr", 0.355, 0.0644, 0.8737], ["Sr", 0.5092, 0.7921, 0.6346], ["O", 0.4831, 0.937, 0.675], ["Hf", 0.3233, 0.3021, 0.6251], ["O", 0.6606, 0.3407, 0.6032], ["O", 0.3863, 0.6306, 0.854], ["O", 0.328, 0.1576, 0.6016], ["Sr", 0.9866, 0.3075, 0.8435], ["Sr", 0.8798, 0.3225, 0.9333], ["O", 0.3265, 0.6149, 0.6998], ["O", 0.681, 0.8307, 0.6016], ["O", 0.9998, 0.1348, 0.7089], ["O", 0.6695, 0.3609, 0.9142], ["Hf", 0.3166, 0.3542, 0.7881], ["O", 0.7729, 0.2445, 0.697], ["O", 0.1489, 0.2962, 0.9645], ["O", 0.7162, 0.911, 0.7636], ["O", 0.2039, 0.3479, 0.7549], ["O", 0.3581, 0.1706, 0.968], ["O", 0.0046, 0.354, 0.6482], ["O", 0.8336, 0.276, 0.8838], ["Hf", 0.0762, 0.9992, 0.7029], ["O", 0.3092, 0.6525, 0.6035], ["O", 0.4663, 0.9168, 0.867], ["O", 0.0053, 0.0321, 0.6018], ["Hf", 0.7369, 0.4057, 0.8738], ["O", 0.177, 0.7426, 0.6638], ["Sr", 0.7287, 0.9206, 0.821], ["Sr", 0.142, 0.0498, 0.9419], ["Hf", 0.3216, 0.7197, 0.8845], ["O", 0.2393, 0.2993, 0.8273], ["O", 0.819, 0.6456, 0.6022], ["Hf", 0.9968, 0.6586, 0.8172], ["O", 0.9602, 0.1074, 0.8111], ["O", 0.8579, 0.6924, 0.9667], ["O", 0.6692, 0.3311, 0.9667], ["O", 0.1152, 0.6762, 0.7227], ["O", 0.4816, 0.3393, 0.652], ["O", 0.8148, 0.4939, 0.6519], ["O", 0.9918, 0.8995, 0.7385], ["Hf", 0.6646, 0.5031, 0.6309], ["Sr", 0.9804, 0.1047, 0.759], ["O", 0.27, 0.0077, 0.7076], ["Sr", 0.867, 0.8431, 0.6343], ["Sr", 0.4816, 0.5103, 0.6907], ["O", 0.4948, 0.0129, 0.9673], ["O", 0.9825, 0.8383, 0.8223]]}, "structure_after_r2scan": {"lattice_angstrom": [[9.228, 5.328, 0.0], [-9.228, 5.328, 0.0], [0.0, 0.0, 48.22]], "sites_fractional": [["Si", 0.9986, 0.4974, 0.5592], ["Si", 0.1603, 0.8309, 0.5701], ["Si", 0.9992, 0.0037, 0.5686], ["Si", 0.1707, 0.3324, 0.5678], ["Si", 0.331, 0.6626, 0.5701], ["Si", 0.3312, 0.1596, 0.5676], ["Si", 0.4983, 0.4967, 0.5684], ["Si", 0.6695, 0.8314, 0.5688], ["Si", 0.4985, 0.9948, 0.5722], ["Si", 0.6638, 0.3282, 0.5697], ["Si", 0.8299, 0.664, 0.5683], ["Si", 0.8299, 0.1635, 0.5684], ["C", 0.1656, 0.6663, 0.5554], ["C", 0.3316, 0.9938, 0.5565], ["C", 0.1678, 0.1657, 0.5548], ["C", 0.3334, 0.4991, 0.5554], ["C", 0.4987, 0.8302, 0.5568], ["C", 0.4988, 0.3296, 0.5557], ["C", 0.6643, 0.6619, 0.5551], ["C", 0.8329, 0.0005, 0.5548], ["C", 0.6633, 0.1631, 0.5565], ["C", 0.8303, 0.4964, 0.5551], ["C", 0.9963, 0.8329, 0.5561], ["C", 0.001, 0.3305, 0.5552], ["Si", 0.1676, 0.6679, 0.5156], ["Si", 0.3332, 0.9987, 0.517], ["Si", 0.1673, 0.1665, 0.5161], ["Si", 0.3343, 0.5002, 0.5164], ["Si", 0.5, 0.833, 0.5173], ["Si", 0.4996, 0.3322, 0.5165], ["Si", 0.666, 0.6661, 0.5163], ["Si", 0.8326, 0.9996, 0.5163], ["Si", 0.6647, 0.1647, 0.517], ["Si", 0.8317, 0.4993, 0.5153], ["Si", 0.9992, 0.834, 0.5167], ["Si", 0.0004, 0.3319, 0.5152], ["C", 0.1667, 0.5, 0.5032], ["C", 0.3333, 0.8333, 0.5032], ["C", 0.1667, 1.0, 0.5032], ["C", 0.3333, 0.3333, 0.5032], ["C", 0.5, 0.6667, 0.5032], ["C", 0.5, 0.1667, 0.5032], ["C", 0.6667, 0.5, 0.5032], ["C", 0.8333, 0.8333, 0.5032], ["C", 0.6667, 1.0, 0.5032], ["C", 0.8333, 0.3333, 0.5032], ["C", 0.0, 0.6667, 0.5032], ["C", 0.0, 0.1667, 0.5032], ["Si", 0.1667, 0.5, 0.4639], ["Si", 0.3333, 0.8333, 0.4639], ["Si", 0.1667, 1.0, 0.4639], ["Si", 0.3333, 0.3333, 0.4639], ["Si", 0.5, 0.6667, 0.4639], ["Si", 0.5, 0.1667, 0.4639], ["Si", 0.6667, 0.5, 0.4639], ["Si", 0.8333, 0.8333, 0.4639], ["Si", 0.6667, 1.0, 0.4639], ["Si", 0.8333, 0.3333, 0.4639], ["Si", 0.0, 0.6667, 0.4639], ["Si", 0.0, 0.1667, 0.4639], ["C", 0.1667, 0.6667, 0.4508], ["C", 0.3333, 0.0, 0.4508], ["C", 0.1667, 0.1667, 0.4508], ["C", 0.3333, 0.5, 0.4508], ["C", 0.5, 0.8333, 0.4508], ["C", 0.5, 0.3333, 0.4508], ["C", 0.6667, 0.6667, 0.4508], ["C", 0.8333, 0.0, 0.4508], ["C", 0.6667, 0.1667, 0.4508], ["C", 0.8333, 0.5, 0.4508], ["C", 0.0, 0.8333, 0.4508], ["C", 0.0, 0.3333, 0.4508], ["Si", 0.1667, 0.6667, 0.4117], ["Si", 0.3333, 0.0, 0.4117], ["Si", 0.1667, 0.1667, 0.4117], ["Si", 0.3333, 0.5, 0.4117], ["Si", 0.5, 0.8333, 0.4117], ["Si", 0.5, 0.3333, 0.4117], ["Si", 0.6667, 0.6667, 0.4117], ["Si", 0.8333, 0.0, 0.4117], ["Si", 0.6667, 0.1667, 0.4117], ["Si", 0.8333, 0.5, 0.4117], ["Si", 0.0, 0.8333, 0.4117], ["Si", 0.0, 0.3333, 0.4117], ["C", 1.0, 0.5, 0.3987], ["C", 0.1667, 0.8333, 0.3987], ["C", 0.0, 0.0, 0.3987], ["C", 0.1667, 0.3333, 0.3987], ["C", 0.3333, 0.6667, 0.3987], ["C", 0.3333, 0.1667, 0.3987], ["C", 0.5, 0.5, 0.3987], ["C", 0.6667, 0.8333, 0.3987], ["C", 0.5, 1.0, 0.3987], ["C", 0.6667, 0.3333, 0.3987], ["C", 0.8333, 0.6667, 0.3987], ["C", 0.8333, 0.1667, 0.3987], ["Si", 1.0, 0.5, 0.3595], ["Si", 0.1667, 0.8333, 0.3595], ["Si", 0.0, 0.0, 0.3595], ["Si", 0.1667, 0.3333, 0.3595], ["Si", 0.3333, 0.6667, 0.3595], ["Si", 0.3333, 0.1667, 0.3595], ["Si", 0.5, 0.5, 0.3595], ["Si", 0.6667, 0.8333, 0.3595], ["Si", 0.5, 1.0, 0.3595], ["Si", 0.6667, 0.3333, 0.3595], ["Si", 0.8333, 0.6667, 0.3595], ["Si", 0.8333, 0.1667, 0.3595], ["C", 0.1667, 0.6667, 0.3464], ["C", 0.3333, 0.0, 0.3464], ["C", 0.1667, 0.1667, 0.3464], ["C", 0.3333, 0.5, 0.3464], ["C", 0.5, 0.8333, 0.3464], ["C", 0.5, 0.3333, 0.3464], ["C", 0.6667, 0.6667, 0.3464], ["C", 0.8333, 0.0, 0.3464], ["C", 0.6667, 0.1667, 0.3464], ["C", 0.8333, 0.5, 0.3464], ["C", 0.0, 0.8333, 0.3464], ["C", 0.0, 0.3333, 0.3464], ["H", 0.1667, 0.6667, 0.3242], ["H", 0.3333, 0.0, 0.3242], ["H", 0.1667, 0.1667, 0.3242], ["H", 0.3333, 0.5, 0.3242], ["H", 0.5, 0.8333, 0.3242], ["H", 0.5, 0.3333, 0.3242], ["H", 0.6667, 0.6667, 0.3242], ["H", 0.8333, 0.0, 0.3242], ["H", 0.6667, 0.1667, 0.3242], ["H", 0.8333, 0.5, 0.3242], ["H", 0.0, 0.8333, 0.3242], ["H", 0.0, 0.3333, 0.3242], ["Si", 0.9994, 0.503, 0.9988], ["Si", 0.1705, 0.8375, 0.001], ["Si", 0.9992, 0.9998, 0.008], ["Si", 0.1587, 0.3277, 0.9974], ["Si", 0.3327, 0.6702, 0.9987], ["Si", 0.3422, 0.1691, 0.9999], ["Si", 0.5042, 0.5017, 0.9986], ["Si", 0.6634, 0.8313, 0.9986], ["Si", 0.5002, 0.0028, 0.0007], ["Si", 0.6669, 0.3366, 0.0005], ["Si", 0.8359, 0.6743, 0.9998], ["Si", 0.8287, 0.1668, 0.9986], ["C", 0.1667, 0.668, 0.0127], ["C", 0.3351, 0.0016, 0.0139], ["C", 0.1693, 0.1676, 0.0121], ["C", 0.3309, 0.499, 0.0103], ["C", 0.4995, 0.8345, 0.0126], ["C", 0.5012, 0.3365, 0.0136], ["C", 0.6667, 0.6692, 0.0129], ["C", 0.831, 0.9995, 0.0124], ["C", 0.6658, 0.1685, 0.0134], ["C", 0.8347, 0.5041, 0.0125], ["C", 0.0037, 0.836, 0.0145], ["C", 0.9977, 0.3339, 0.0118], ["Si", 0.167, 0.6665, 0.0519], ["Si", 0.3343, 0.0003, 0.0525], ["Si", 0.168, 0.1675, 0.0526], ["Si", 0.3325, 0.5, 0.0508], ["Si", 0.4994, 0.8328, 0.0518], ["Si", 0.5006, 0.334, 0.0521], ["Si", 0.6659, 0.6665, 0.0517], ["Si", 0.8318, 0.9994, 0.0526], ["Si", 0.6665, 0.1674, 0.0521], ["Si", 0.8332, 0.5003, 0.0517], ["Si", 0.0006, 0.8331, 0.0534], ["Si", 0.9995, 0.3341, 0.0513], ["C", 0.1667, 0.5, 0.0652], ["C", 0.3333, 0.8333, 0.0652], ["C", 0.1667, 1.0, 0.0652], ["C", 0.3333, 0.3333, 0.0652], ["C", 0.5, 0.6667, 0.0652], ["C", 0.5, 0.1667, 0.0652], ["C", 0.6667, 0.5, 0.0652], ["C", 0.8333, 0.8333, 0.0652], ["C", 0.6667, 1.0, 0.0652], ["C", 0.8333, 0.3333, 0.0652], ["C", 0.0, 0.6667, 0.0652], ["C", 0.0, 0.1667, 0.0652], ["Si", 0.1667, 0.5, 0.1044], ["Si", 0.3333, 0.8333, 0.1044], ["Si", 0.1667, 1.0, 0.1044], ["Si", 0.3333, 0.3333, 0.1044], ["Si", 0.5, 0.6667, 0.1044], ["Si", 0.5, 0.1667, 0.1044], ["Si", 0.6667, 0.5, 0.1044], ["Si", 0.8333, 0.8333, 0.1044], ["Si", 0.6667, 1.0, 0.1044], ["Si", 0.8333, 0.3333, 0.1044], ["Si", 0.0, 0.6667, 0.1044], ["Si", 0.0, 0.1667, 0.1044], ["C", 0.1667, 0.6667, 0.1175], ["C", 0.3333, 0.0, 0.1175], ["C", 0.1667, 0.1667, 0.1175], ["C", 0.3333, 0.5, 0.1175], ["C", 0.5, 0.8333, 0.1175], ["C", 0.5, 0.3333, 0.1175], ["C", 0.6667, 0.6667, 0.1175], ["C", 0.8333, 0.0, 0.1175], ["C", 0.6667, 0.1667, 0.1175], ["C", 0.8333, 0.5, 0.1175], ["C", 0.0, 0.8333, 0.1175], ["C", 0.0, 0.3333, 0.1175], ["Si", 0.1667, 0.6667, 0.1567], ["Si", 0.3333, 0.0, 0.1567], ["Si", 0.1667, 0.1667, 0.1567], ["Si", 0.3333, 0.5, 0.1567], ["Si", 0.5, 0.8333, 0.1567], ["Si", 0.5, 0.3333, 0.1567], ["Si", 0.6667, 0.6667, 0.1567], ["Si", 0.8333, 0.0, 0.1567], ["Si", 0.6667, 0.1667, 0.1567], ["Si", 0.8333, 0.5, 0.1567], ["Si", 0.0, 0.8333, 0.1567], ["Si", 0.0, 0.3333, 0.1567], ["C", 1.0, 0.5, 0.1696], ["C", 0.1667, 0.8333, 0.1696], ["C", 0.0, 0.0, 0.1696], ["C", 0.1667, 0.3333, 0.1696], ["C", 0.3333, 0.6667, 0.1696], ["C", 0.3333, 0.1667, 0.1696], ["C", 0.5, 0.5, 0.1696], ["C", 0.6667, 0.8333, 0.1696], ["C", 0.5, 1.0, 0.1696], ["C", 0.6667, 0.3333, 0.1696], ["C", 0.8333, 0.6667, 0.1696], ["C", 0.8333, 0.1667, 0.1696], ["Si", 1.0, 0.5, 0.2089], ["Si", 0.1667, 0.8333, 0.2089], ["Si", 0.0, 0.0, 0.2089], ["Si", 0.1667, 0.3333, 0.2089], ["Si", 0.3333, 0.6667, 0.2089], ["Si", 0.3333, 0.1667, 0.2089], ["Si", 0.5, 0.5, 0.2089], ["Si", 0.6667, 0.8333, 0.2089], ["Si", 0.5, 1.0, 0.2089], ["Si", 0.6667, 0.3333, 0.2089], ["Si", 0.8333, 0.6667, 0.2089], ["Si", 0.8333, 0.1667, 0.2089], ["C", 0.1667, 0.6667, 0.2219], ["C", 0.3333, 0.0, 0.2219], ["C", 0.1667, 0.1667, 0.2219], ["C", 0.3333, 0.5, 0.2219], ["C", 0.5, 0.8333, 0.2219], ["C", 0.5, 0.3333, 0.2219], ["C", 0.6667, 0.6667, 0.2219], ["C", 0.8333, 0.0, 0.2219], ["C", 0.6667, 0.1667, 0.2219], ["C", 0.8333, 0.5, 0.2219], ["C", 0.0, 0.8333, 0.2219], ["C", 0.0, 0.3333, 0.2219], ["H", 0.1667, 0.6667, 0.2441], ["H", 0.3333, 0.0, 0.2441], ["H", 0.1667, 0.1667, 0.2441], ["H", 0.3333, 0.5, 0.2441], ["H", 0.5, 0.8333, 0.2441], ["H", 0.5, 0.3333, 0.2441], ["H", 0.6667, 0.6667, 0.2441], ["H", 0.8333, 0.0, 0.2441], ["H", 0.6667, 0.1667, 0.2441], ["H", 0.8333, 0.5, 0.2441], ["H", 0.0, 0.8333, 0.2441], ["H", 0.0, 0.3333, 0.2441], ["O", 0.1817, 0.6855, 0.8506], ["O", 0.0102, 0.7407, 0.9168], ["Sr", 0.4866, 0.4359, 0.8533], ["Hf", 0.1272, 0.0407, 0.8232], ["Sr", 0.2442, 0.9259, 0.7494], ["Sr", 0.9405, 0.668, 0.6957], ["O", 0.1749, 0.2031, 0.654], ["O", 0.1932, 0.7093, 0.7951], ["Hf", 0.1312, 0.6878, 0.9379], ["Hf", 0.5684, 0.9226, 0.7662], ["Sr", 0.7116, 0.2079, 0.6434], ["O", 0.7236, 0.5437, 0.8772], ["O", 0.3334, 0.6861, 0.9639], ["O", 0.0546, 0.8935, 0.6692], ["O", 0.4889, 0.4811, 0.6029], ["O", 0.8707, 0.5307, 0.7867], ["O", 0.4775, 0.7002, 0.9114], ["O", 0.8476, 0.1832, 0.6016], ["O", 0.7834, 0.9188, 0.8688], ["Sr", 0.2251, 0.5647, 0.7559], ["Sr", 0.9203, 0.7929, 0.8753], ["O", 0.4278, 0.8207, 0.7373], ["O", 0.8271, 0.0273, 0.6513], ["Hf", 0.3134, 0.7369, 0.6961], ["Hf", 0.6876, 0.0303, 0.8708], ["Hf", 0.9891, 0.1764, 0.6298], ["O", 0.499, 0.9932, 0.606], ["O", 0.5173, 0.505, 0.9652], ["O", 0.5865, 0.1141, 0.7658], ["O", 0.8106, 0.1505, 0.9659], ["O", 0.3173, 0.8328, 0.9162], ["O", 0.8966, 0.4542, 0.8398], ["Sr", 0.593, 0.2442, 0.721], ["Sr", 0.6771, 0.2809, 0.8058], ["Hf", 0.5134, 0.8563, 0.9391], ["O", 0.1757, 0.3274, 0.6022], ["O", 0.6775, 0.5064, 0.7224], ["O", 0.5036, 0.8032, 0.8005], ["Sr", 0.0586, 0.5727, 0.6254], ["Hf", 0.3269, 0.6774, 0.8235], ["O", 0.1725, 0.8436, 0.9672], ["O", 0.6485, 0.8341, 0.9648], ["O", 0.6024, 0.0382, 0.914], ["O", 0.1442, 0.8152, 0.6032], ["O", 0.1563, 0.5421, 0.9112], ["Sr", 0.2952, 0.9478, 0.6404], ["Sr", 0.7221, 0.559, 0.934], ["O", 0.3951, 0.1739, 0.9139], ["O", 0.5784, 0.2513, 0.8549], ["Sr", 0.0304, 0.3651, 0.6934], ["O", 0.7324, 0.0982, 0.8317], ["O", 0.145, 0.0002, 0.8627], ["O", 0.641, 0.6398, 0.6546], ["Sr", 0.7358, 0.9925, 0.6972], ["Sr", 0.7277, 0.6176, 0.7644], ["O", 0.2565, 0.4882, 0.8044], ["Hf", 0.5451, 0.1803, 0.9384], ["O", 0.2443, 0.103, 0.7877], ["O", 0.0087, 0.5156, 0.9646], ["O", 0.5281, 0.4394, 0.7972], ["Sr", 0.3304, 0.4731, 0.9374], ["Sr", 0.3686, 0.0273, 0.8754], ["Sr", 0.5132, 0.778, 0.6334], ["O", 0.486, 0.8981, 0.6759], ["Hf", 0.3307, 0.302, 0.6252], ["O", 0.6703, 0.341, 0.6033], ["O", 0.3629, 0.5757, 0.8569], ["O", 0.3258, 0.1523, 0.6022], ["Sr", 0.0146, 0.2924, 0.8402], ["Sr", 0.9284, 0.3062, 0.931], ["O", 0.3138, 0.5553, 0.6993], ["O", 0.6887, 0.8295, 0.6013], ["O", 0.007, 0.1414, 0.7079], ["O", 0.7149, 0.3375, 0.9152], ["Hf", 0.3158, 0.333, 0.7923], ["O", 0.765, 0.2231, 0.6957], ["O", 0.1405, 0.3004, 0.9639], ["O", 0.7431, 0.9113, 0.7606], ["O", 0.2266, 0.3366, 0.7572], ["O", 0.3573, 0.1655, 0.9666], ["O", 0.9901, 0.3432, 0.6464], ["O", 0.8525, 0.2398, 0.8809], ["Hf", 0.1256, 0.053, 0.6955], ["O", 0.309, 0.65, 0.6031], ["O", 0.4708, 0.873, 0.8618], ["O", 0.0076, 0.0284, 0.6019], ["Hf", 0.7585, 0.3764, 0.8741], ["O", 0.185, 0.7039, 0.6644], ["Sr", 0.7539, 0.8889, 0.8182], ["Sr", 0.161, 0.0221, 0.9378], ["Hf", 0.3191, 0.6889, 0.8853], ["O", 0.2517, 0.2582, 0.8323], ["O", 0.8192, 0.6416, 0.6018], ["Hf", 0.006, 0.6385, 0.8162], ["O", 0.9836, 0.0882, 0.8101], ["O", 0.861, 0.7094, 0.9677], ["O", 0.6629, 0.3361, 0.9668], ["O", 0.1423, 0.682, 0.7227], ["O", 0.4918, 0.3311, 0.6506], ["O", 0.829, 0.5074, 0.6535], ["O", 0.0381, 0.9136, 0.728], ["Hf", 0.6744, 0.5004, 0.6315], ["Sr", 0.0082, 0.0877, 0.7564], ["O", 0.3248, 0.1125, 0.7087], ["Sr", 0.8762, 0.8378, 0.6339], ["Sr", 0.4863, 0.4756, 0.6919], ["O", 0.4962, 0.0041, 0.9661], ["O", 0.9682, 0.8051, 0.8206]]}, "definitions": "The barrier for holes is the channel's valence edge less the insulator's, and that for electrons is the insulator's conduction edge less the channel's. By our own rule, the glass's valence edge passes over one filled level for every 20 anions, which in oxides usually puts it 0.2 to 0.7 eV under the highest, and with nitrogen can put it further. Its conduction edge passes over up to as many empty levels that are spread over fewer than ten atoms.", "run_times": ["r²SCAN and HSE06 on the channel's crystal (8 atoms): 8 s on 16 vCPUs (Intel Xeon).", "melt, quench and vibrations of the glass with PET-MAD, 6 runs (101 atoms): 1,459 to 1,551 s each on 4 vCPUs (AMD EPYC).", "r²SCAN relaxation of the glass in the DFT code, 6 runs (101 atoms): 190 to 636 s each on 16 vCPUs (AMD EPYC, Intel Xeon).", "levels of the glass in the DFT code, once with HSE06 and twice with dielectric-dependent PBE0, 6 runs (101 atoms): 449 to 887 s each on 16 vCPUs (AMD EPYC, Intel Xeon).", "melt and quench of the insulator on the channel with PET-MAD, 10 runs (276 atoms): 640 to 2,003 s each on 16 vCPUs (AMD EPYC, Intel Xeon).", "r²SCAN relaxation of the stack in the DFT code, 10 runs (372 atoms): 292 to 755 s each on 16 vCPUs (AMD EPYC, Intel Xeon)."]}